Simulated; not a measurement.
{"formula": "AgCoF3", "space_group": "R-3c", "property": "lattice thermal conductivity", "of": {"temperature_K": 600}, "method": {"name": "the phonons' Boltzmann equation with three-phonon, four-phonon and isotope scattering but none by spins, and wave-like tunnelling between branches, on forces from r²SCAN+U", "program": "The DFT code, phono3py 4.13 and FourPhonon 1.3, with our own scripts for the force constants", "known_error": "In our tests near 300 K, some in PBEsol, crystals that were too anharmonic for this method or had imaginary modes came out at 0.3 to 4 times the measured value."}, "notes": ["The crystal is taken as perfectly ordered, and any mixing of its elements on one kind of site, as in a solid solution, would usually lower the conductivity, and greatly if their masses differ widely.", "The forces are those of the antiferromagnetic state that was calculated, at 0 K. Heat that the spins carry is left out, and so is their scattering of phonons. That scattering would lower the lattice's part, above all where the spins are disordered. In our test at 300 K, MnF₂, MnO and MnTe, and NiO and Fe₂O₃ with a U, came out at 0.7 to 1.4 times their measured conductivities, but Cr₂O₃ at 3.4 times.", "Wavevectors q are in the reciprocal axes of the conventional cell.", "The remaining notes are on the crystal's structure and ground state.", "In our tests on five chlorides and bromides, the gap in r²SCAN with a U was up to 1.5 eV too narrow. We have tested no fluoride, whose gap may be several eV too narrow.", "r²SCAN+U can choose the wrong magnetic order, or give one to a crystal that really has none."], "caution": "Some of these results are doubtful; see the notes after them.", "values": {"conductivity_W_per_m_K": null}, "structure": {"cell": {"a": 5.689, "c": 13.441}, "sites": [["Ag", "6a", 0, 0, 0.25], ["Co", "6b", 0, 0, 0], ["F", "18e", 0.4185, 0, 0.25]], "relaxed_in": "r²SCAN+U (U = 2.3 eV on Co)", "starting_structure": "a calculated one from the Alexandria database"}, "ground_state": {"method": "r²SCAN+U", "program": "dft", "energy_above_hull_meV_per_atom": 0, "magnetic_order": "antiferromagnetic"}, "notes_on_the_results": {"notes": ["The conductivity isn't settled, since in displacements as large as thermal motion's at 600 K the cubic forces are 36.4% of the harmonic ones, and we trust force constants of the lattice at rest only up to 30%. The fitted force constants give no imaginary phonon.", "Its phonons' widths are on average 42.0% of their frequencies, counting none as over 100%, where we trust this perturbation theory only up to 8%. Without four-phonon scattering, whose calculated rates are unsure once they are so high, the mean width would be 17.0%. The solution itself came to 0.75 W/(m K), as a mean over directions. That and the figures below may be far off, and count as no values. In our tests, crystals that were too anharmonic mostly came out at 0.4 to 0.9 times their measured conductivities, but CuI at 4 times. The force constants were fitted to the forces in 96 randomly displaced supercells, with Born charges found by perturbation theory with PBEsol+U, on the crystal as relaxed in that, with a U of 3.32 eV on Co.", "By direction, the solution came to 0.79 W/(m K) in the plane of a and b, and 0.67 along c.", "The heat capacity is 3.20 MJ/(m³ K). In displacements as large as classical thermal motion's, the cubic forces are 36% of the harmonic ones. The strongest bonds set that figure, which says little of a loosely held atom. Over all the modes, most of which carry little heat, the phonons' widths are on average 42.0% of their frequencies, and would be 17.0% without four-phonon scattering. Four-phonon collisions make 45% of the scattering of those that carry the heat.", "Half of the heat is carried by phonons below 202 cm⁻¹, and nine tenths below 396, in a spectrum that reaches 500. Half is carried by free paths of over 0.21 nm, in modes that hold 15% of the heat capacity. Half is carried by phonons that are faster than 2.0 km/s, and half by those that live longer than 0.11 ps. These medians follow whichever modes still carry the heat, so more scattering can raise them.", "By frequency, in steps of 50 cm⁻¹ from zero, the shares of the heat are 12, 6, 8, 24, 13, 6, 9, 14 and 5%, with 4% above 450. By branch, counted from the lowest at each wavevector, the first 6 carry 3, 8, 2, 1, 1 and 1%, and the other 24 together 84%.", "These are the 8 modes with the largest shares of the heat on this mesh of 1,215 wavevectors, each with its number of equivalent wavevectors, its frequency, speed and lifetime, and their joint share: branch 2 at q = (0, 2/9, 1/5), ×6, 32 cm⁻¹, 1.9 km/s, 1.7 ps, 0.5%; branch 2 at q = (2/9, 1/9, 0), ×12, 38 cm⁻¹, 1.6 km/s, 1.2 ps, 0.5%; branch 2 at q = (1/9, 1/9, 2/5), ×12, 30 cm⁻¹, 1.7 km/s, 0.91 ps, 0.4%; branch 3 at q = (0, 0, 1/5), ×2, 20 cm⁻¹, 4.0 km/s, 0.84 ps, 0.4%; branch 2 at q = (1/9, 2/9, 1/5), ×12, 39 cm⁻¹, 1.6 km/s, 0.85 ps, 0.4%; branch 2 at q = (0, 2/9, 2/5), ×6, 35 cm⁻¹, 1.9 km/s, 1.2 ps, 0.3%; branch 12 at q = (2/9, 2/9, 4/5), ×12, 153 cm⁻¹, 3.1 km/s, 0.21 ps, 0.3%; branch 3 at q = (1/9, 0, 0), ×6, 34 cm⁻¹, 3.8 km/s, 0.15 ps, 0.3%. The modes nearest Γ also stand for the longer waves that the mesh misses, so their shares, and those of the lowest frequencies, depend on the mesh. The four-phonon rates are sampled at random, so the lifetime and share of a mode that is scattered mostly that way can be far off.", "It would be 37% higher without four-phonon scattering, the same with one isotope of each element, and the same by relaxation times, which treat every collision as resisting the flow. Tunnelling between modes gives 70% of it, or 0.53 W/(m K), which is left out of the shares of the heat above. In grains of 100 nm, whose walls scatter every phonon, it is 0.75 W/(m K), or 100% as much. That includes 0.53 W/(m K) of tunnelling, which was calculated again with the walls' scattering added to the modes' widths. Of the heat in those grains, tunnelling aside, half is carried below 202 cm⁻¹ and nine tenths below 396, and the lowest three branches carry 13%. With tunnelling, the conductivity within such a grain is 0.79 W/(m K) along a, 0.79 along b and 0.67 along c. Tunnelling isn't calculated again for the mean values without four-phonon scattering and with one isotope of each element, but is held at 0.53 W/(m K).", "By the fitted force constants, the lowest optical mode at Γ is 29 cm⁻¹, with 90% of its kinetic energy on F; and the lowest mode of the waves that double the cell, at q = (1/2, 0, 1/2), is 46 cm⁻¹, with 83% of its kinetic energy on Ag and 12% on F. Under 40 cm⁻¹ the fit can be off by tens of cm⁻¹, and can hide a weak instability. A mode can be low because its atoms are heavy, so these shares needn't show which atom is held most loosely.", "At 600 K its phonons are strongly damped. Heat then also shifts their frequencies, which is left out, and can change the value by a third or more.", "A separate calculation of its harmonic spectrum, by frozen waves, found no imaginary mode at its own wavevectors."]}, "run_times": {"this_property": ["Drawing of randomly displaced supercells: 2 s on 4 vCPUs (AMD EPYC).", "r²SCAN+U single point, 84 runs (spin-polarised): from 17 s (40 atoms, 2×2×2 k-mesh) to 63 s (50 atoms, 9 k-points) on 16 vCPUs, summing to 49 min.", "r²SCAN+U single point, 16 runs (30 atoms, spin-polarised): from 53 s (9 k-points) to 85 s (12 k-points) on 4 vCPUs (AMD EPYC), summing to 18 min.", "PBEsol+U single point, 5 runs (10 atoms, spin-polarised): from 7 s (50 k-points, light settings) to 13 s (7×7×7 k-mesh) on 4 vCPUs (AMD EPYC), summing to 44 s.", "PBEsol+U search for the lowest filling of the orbitals, 2 runs (10 atoms, 3×3×3 k-mesh, spin-polarised, light settings): 4 to 97 s each on 4 vCPUs (AMD EPYC).", "PBEsol+U relaxation (10 atoms, 4×4×4 k-mesh, spin-polarised, 5 steps): 14 s on 4 vCPUs (AMD EPYC).", "PBEsol+U single point with band energies (10 atoms, 7×7×7 k-mesh, bands at 89 k-points, spin-polarised): 11 s on 16 vCPUs (AMD EPYC).", "PBEsol+U single point with band energies (10 atoms, 7×7×7 k-mesh, bands at 12 k-points, spin-polarised): 17 s on 4 vCPUs (AMD EPYC).", "PBEsol+U DFPT permittivity and Born charges with their ground state (10 atoms, 5×5×5 k-mesh, 6×6×6 k-mesh for the field's response in a reduced basis, 10×10×10 k-mesh for the sum of the electric susceptibility, spin-polarised): 1.9 min on 16 vCPUs (AMD EPYC).", "phono3py and FourPhonon, phonon Boltzmann transport with three-phonon scattering and randomly sampled four-phonon processes, after a fit of force constants to given forces (10 atoms, 1,215 three-phonon q-points): 3.2 min on 16 vCPUs (AMD EPYC).", "Together these used 16 vCPU-hours."]}}